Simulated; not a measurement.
{"formula": "Ti3SnO8", "space_group": "Immm", "property": "vacancy", "of": {"defect": "Sn vacancy", "charge": 0}, "method": {"name": "r²SCAN supercell, relaxed in a fixed cell", "program": "dft", "known_error": "In 25 pure metals the vacancy's energy was 0.3 eV from the measured one on average and up to 1.1 eV off, and five vacancies other than O's in compounds with a gap were 0.2 to 1.1 eV too low; no alloy or metallic compound was checked, and of magnetic compounds only two oxides, whose O vacancies were 0.3 and 0.9 eV too high."}, "notes": ["Those differ slightly, which adds to the error of any difference between the runs, and can by itself fail a check.", "It is in a supercell of 96 atoms that repeats every 11.1 Å.", "In the compound the chemical potential of Sn is at most its element's, and wherever it is lower, the vacancy costs less by as much.", "Only the neutral defect was calculated, though in a crystal with a gap a charged one may cost less.", "The values leave out spin–orbit coupling.", "The remaining notes are on the crystal's structure and ground state.", "Another structure of this formula, one from Alexandria in space group P2, lies 14 meV per atom below the crystal.", "The gap in r²SCAN is typically 20 to 30% too narrow, by our tests."], "caution": "Some of these results are doubtful; see the notes after them.", "structure": {"cell": {"a": 6.032, "b": 6.565, "c": 6.568}, "sites": [["Ti", "2a", 0, 0, 0], ["Ti", "4f", 0.2513, 0.5, 0], ["Sn", "2b", 0, 0.5, 0.5], ["O", "4i", 0, 0, 0.3072], ["O", "4j", 0.5, 0, 0.3105], ["O", "8n", 0.2384, 0.1997, 0]], "relaxed_in": "r²SCAN", "starting_structure": "an ordered model of a disordered alloy, made by putting other elements into a structure from the Materials Project or the Crystallography Open Database and relaxing it with the learned potential PET-OMat"}, "values": {"formation_energy_with_its_atom_put_in_its_element_eV": 8.82, "the_same_with_no_atom_moved_eV": 12.72, "element_as": "grey Sn (space group Fd-3m)", "change_of_net_moment_muB": 2.0}, "ground_state": {"method": "r²SCAN", "program": "dft", "energy_above_hull_meV_per_atom": 37, "magnetic_order": "none"}, "notes_on_the_results": {"notes": ["Relaxing moves the nearest atoms: 6 O by between 0.89 Å inwards and 0.19 Å outwards. That counts only the distance from the site, and the whole move is up to 1.36 Å. The distances that shorten by 0.4 Å or more, to under 3.6 Å, are 1 O–O from 2.89 to 1.22 Å, 1 O–Ti from 3.64 to 2.96 Å, 1 O–Ti from 4.15 to 3.24 Å, 1 O–Ti from 4.15 to 3.40 Å, 1 O–O from 2.89 to 2.39 Å, 1 O–O from 3.37 to 2.79 Å and 2 more, which may include new bonds.", "The crystal's gap in r²SCAN is 2.21 eV, and the vacancy leaves 1.0 empty states in it, about 0.9 eV above the valence band, and 1.0 empty states in it, about 1.2 eV above the valence band.", "Many real oxides, nitrides and halides trap a hole on one or two anions beside a cation's vacancy, and a functional without exact exchange tends to spread it. So such a vacancy's empty levels may lie much deeper in the gap, and nothing here shows that it is a shallow acceptor.", "The vacancy is set against the supercell relaxed without it, which lies 0.09 eV under the undistorted crystal. One Ti lies 7.2 Å away, about as far as the supercell reaches, yet its bond to one O, which is 5.5 Å from the defect, goes from 2.02 to 2.17 Å. So the distortion may be that of the defect and its copies together, and a lone one's may differ. A learned potential (PET-OMat) gave DFT its first guess. It also pushed the atoms around this vacancy to look for other minima, and the lowest that it reached in that way led DFT to a higher form. Five further starting structures for DFT had a new bond or two between the vacancy's anions. Those gave no clearly lower form. The lowest form with a new pair of O that had no moment was also relaxed with spin started on those atoms. That gave the lowest form. Such a search can miss a still lower form. Also relaxed: the same site from a pushed guess, 0.68 eV higher (its largest move is O's 1.35 Å and its shortest new contact is O–O at 1.26 Å); the same site from a starting structure with bonded anions, 0.81 eV higher (its largest move is O's 1.00 Å and its shortest new contact is O–O at 1.20 Å); the same site from a starting structure with bonded anions, 1.08 eV higher (its largest move is O's 0.89 Å and its shortest new contact is O–O at 1.22 Å); the same site from the undistorted crystal, 1.34 eV higher; the same site from a starting structure with bonded anions, 1.72 eV higher; the same site from a starting structure with bonded anions, 3.32 eV higher. Part of that comparison is only on the relaxation's coarser k-points."]}, "run_times": {"this_property": ["The learned potential PET-OMat, relaxations of a supercell with a vacancy (95 atoms, 1 defect position): 1.9 min on 16 vCPUs (AMD EPYC).", "r²SCAN relaxation in a fixed cell, 13 runs (8 k-points): from 31 s (95 atoms, 8 steps) to 3.5 min (96 atoms, 7 steps) on 16 vCPUs, summing to 23 min.", "r²SCAN single point, 15 runs (95 atoms): from 22 s (8 k-points) to 3.6 min (16 k-points, spin-polarised) on 16 vCPUs, summing to 15 min.", "r²SCAN single point, 6 runs: from 7 s (12 atoms, 64 k-points) to 16 min (95 atoms, 8 k-points, spin-polarised) on 4 vCPUs, summing to 27 min.", "r²SCAN single point, 4 runs (95 atoms, 8 k-points, spin-polarised): 2.8 to 12 min each on 16 vCPUs (AMD EPYC), summing to 25 min.", "r²SCAN single point (95 atoms, 8 k-points, spin-polarised): 53 min on 4 vCPUs (Intel Xeon).", "Together these used 23 vCPU-hours.", "Its runs, timed or not, include those on the perfect crystal, but not any shared ones behind its element's energy."]}}